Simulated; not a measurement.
{"formula": "Ga2Al2GeO8", "space_group": "C2/m", "property": "phonon spectrum", "method": {"name": "harmonic phonons by finite displacements in r²SCAN", "program": "The DFT code for the forces and phonopy 4.13 for the interpolation, with our own scripts for the force constants and sums", "known_error": "In our tests of r²SCAN on insulators without moments, the highest optical frequency at Γ, without any longitudinal shift, was typically 1.3% from the measured one (91 crystals) and the entropy at 298 K 1.2% (62), with nine in ten within about 6 and 4%, but one soft polar mode was 30% too low."}, "notes": ["The force constants are from frozen waves at 12 distinct wavevectors, on a superlattice that is at least 14 Å across.", "The LO–TO splitting is from Born charges and ε∞ found by perturbation theory with r²SCAN.", "The optical frequencies at Γ are without the shift of the longitudinal modes.", "The sums over the modes are given whether or not the crystal survives to each temperature, and leave out anharmonicity and thermal expansion.", "An instability between the calculated wavevectors could be missed, as could a weak one to a uniform strain.", "The Debye temperature is that of a Debye spectrum with the same mean frequency, and can lie far from the usual one, which rests on the sound waves.", "The dispersion's lines are in the reciprocal axes of the conventional cell, and run from Γ up to the wave that doubles the primitive cell. A point with * is interpolated, which is least sure for the lowest branches, and can make a real mode imaginary. At ζ = 0 the longitudinal modes have their shift for that direction.", "Wavevectors q are in the reciprocal axes of the conventional cell.", "The remaining notes are on the crystal's structure and ground state.", "The gap in r²SCAN is typically 20 to 30% too narrow, by our tests."], "values": {"has_imaginary_modes": false, "highest_frequency_cm-1": 852, "optical_frequencies_at_gamma_cm-1": [118, 144, 173, 175, 194, 218, 240, 265, 265, 265, 297, 330, 364, 395, 400, 410, 410, 425, 441, 460, 488, 488, 498, 545, 587, 593, 609, 643, 691, 693, 694, 694, 750, 777, 793, 845], "highest_longitudinal_frequency_at_gamma_cm-1": 851, "frequencies_at_zone_boundary_cm-1": {"q = (1, 0, 1/2)": [81, 110, 119, 119, 123, 160, 173, 181, 211, 218, 239, 266, 300, 318, 343, 362, 383, 400, 400, 409, 425, 433, 460, 466, 508, 554, 587, 588, 593, 609, 654, 667, 692, 695, 768, 791, 808, 811, 841], "q = (1, 0, 0)": [81, 114, 117, 126, 129, 143, 169, 202, 213, 236, 244, 266, 282, 287, 367, 372, 376, 403, 403, 404, 427, 430, 455, 471, 511, 547, 564, 580, 599, 643, 653, 683, 691, 695, 758, 778, 790, 835, 847], "q = (0, 0, 1/2)": [85, 88, 90, 100, 145, 172, 173, 186, 210, 218, 265, 267, 271, 286, 365, 366, 369, 403, 407, 426, 427, 449, 460, 485, 513, 521, 540, 580, 600, 662, 683, 691, 694, 697, 749, 751, 767, 848, 850], "q = (1/2, 1/2, 0)": [169, 175, 176, 183, 194, 217, 249, 267, 268, 271, 301, 315, 318, 337, 362, 375, 411, 412, 423, 426, 436, 492, 502, 515, 531, 551, 554, 600, 625, 638, 666, 667, 710, 711, 747, 751, 760, 782, 793], "q = (1/2, 1/2, 1/2)": [169, 172, 173, 186, 200, 221, 261, 263, 270, 270, 299, 307, 310, 336, 361, 376, 410, 420, 422, 431, 440, 485, 503, 508, 537, 542, 561, 600, 629, 642, 654, 674, 704, 717, 743, 754, 760, 787, 788]}, "dispersion_cm-1": {"(ζ, 0, 0)": {"ζ = 0": [0, 0, 0, 118, 144, 173, 180, 194, 217, 247, 265, 265, 275, 297, 333, 364, 395, 400, 410, 417, 425, 441, 465, 488, 497, 528, 545, 587, 593, 643, 657, 691, 694, 694, 750, 777, 783, 845, 847], "ζ = 1/2*": [68, 68, 110, 117, 129, 140, 175, 195, 212, 231, 265, 279, 282, 299, 331, 365, 397, 403, 407, 408, 425, 444, 451, 470, 516, 527, 558, 581, 597, 639, 666, 680, 691, 696, 761, 772, 786, 838, 850], "ζ = 1": [81, 114, 117, 126, 129, 143, 169, 202, 213, 236, 244, 266, 282, 287, 367, 372, 376, 403, 403, 404, 427, 430, 455, 471, 511, 547, 564, 580, 599, 643, 653, 683, 691, 695, 758, 778, 790, 835, 847]}, "(0, ζ, 0)": {"ζ = 0": [0, 0, 0, 118, 146, 173, 175, 194, 223, 240, 265, 265, 265, 297, 330, 366, 395, 400, 410, 410, 441, 460, 488, 488, 498, 531, 545, 587, 609, 643, 646, 691, 693, 694, 750, 777, 793, 823, 845], "ζ = 1/2*": [168, 169, 178, 185, 193, 220, 248, 262, 267, 277, 308, 309, 316, 338, 359, 375, 407, 413, 425, 427, 436, 494, 502, 513, 535, 535, 565, 601, 627, 637, 666, 669, 704, 717, 743, 752, 761, 786, 790], "ζ = 1": [81, 114, 117, 126, 129, 143, 169, 202, 213, 236, 244, 266, 282, 287, 367, 372, 376, 403, 403, 404, 427, 430, 455, 471, 511, 547, 564, 580, 599, 643, 653, 683, 691, 695, 758, 778, 790, 835, 847]}, "(0, 0, ζ)": {"ζ = 0": [0, 0, 0, 118, 144, 173, 176, 194, 217, 255, 265, 265, 266, 297, 338, 364, 395, 400, 410, 425, 440, 441, 460, 488, 490, 522, 545, 587, 593, 643, 691, 692, 694, 694, 742, 763, 777, 845, 847], "ζ = 1/4*": [47, 47, 91, 111, 144, 150, 179, 195, 214, 242, 259, 265, 276, 298, 333, 366, 402, 403, 409, 414, 425, 448, 471, 477, 502, 523, 543, 583, 597, 651, 688, 691, 694, 696, 744, 759, 771, 847, 849], "ζ = 1/2": [85, 88, 90, 100, 145, 172, 173, 186, 210, 218, 265, 267, 271, 286, 365, 366, 369, 403, 407, 426, 427, 449, 460, 485, 513, 521, 540, 580, 600, 662, 683, 691, 694, 697, 749, 751, 767, 848, 850]}}, "density_of_states": {"bin_width_cm-1": 50, "percent_of_modes": [0, 1, 4, 10, 7, 8, 6, 6, 12, 8, 7, 2, 6, 6, 5, 8, 3, 0]}, "mean_frequency_cm-1": 447, "mean_frequency_by_element_cm-1": {"Ga": 264, "Al": 416, "Ge": 284, "O": 521}, "debye_temperature_of_the_mean_frequency_K": 858, "widest_gap_cm-1": 0, "zero_point_energy_meV_per_atom": 83.1, "vibrational_free_energy_meV_per_atom": {"50 K": 83, "100 K": 82, "200 K": 77, "298 K": 66, "600 K": -1, "1000 K": -144}, "vibrational_entropy_J_per_K_mol_atoms": {"50 K": 0.4, "100 K": 2.3, "200 K": 8.1, "298 K": 14.0, "600 K": 28.0, "1000 K": 39.8}, "isochoric_heat_capacity_J_per_K_mol_atoms": {"50 K": 1.2, "100 K": 4.9, "200 K": 12.3, "298 K": 17.0, "600 K": 22.3, "1000 K": 23.9}, "isochoric_specific_heat_at_298_K_J_per_g_K": 0.559, "mean_on_site_force_constant_N_per_m": {"Ga": 402, "Al": 309, "Ge": 438, "O": 293}, "rms_displacement_along_one_axis_at_298_K_Å": {"Ga": 0.059, "Al": 0.059, "Ge": 0.055, "O": 0.068}, "rms_displacement_along_one_axis_at_0_K_Å": {"Ga": 0.035, "Al": 0.042, "Ge": 0.033, "O": 0.05}, "rms_displacement_by_axis_at_298_K_Å": {"Ga": {"a": 0.06, "b": 0.056, "c": 0.059}, "Al": {"a": 0.06, "b": 0.055, "c": 0.06}, "Ge": {"a": 0.064, "b": 0.051, "c": 0.055}, "O": {"a": 0.069, "b": 0.062, "c": 0.069}}}, "structure": {"cell": {"a": 11.919, "b": 2.943, "c": 9.282, "beta": 125.06}, "sites": [["Ga", "4i", 0.4603, 0, 0.2836], ["Al", "4i", 0.2438, 0, 0.6362], ["Ge", "2a", 0, 0, 0], ["O", "4i", 0.1155, 0, 0.6905], ["O", "4i", 0.1596, 0, 0.2228], ["O", "4i", 0.3517, 0, 0.5364], ["O", "4i", 0.4339, 0, 0.0677]], "relaxed_in": "r²SCAN", "starting_structure": "a calculated one from the Open Quantum Materials Database"}, "ground_state": {"method": "r²SCAN", "program": "dft", "energy_above_hull_meV_per_atom": 5, "magnetic_order": "none"}, "notes_on_the_results": {"notes": ["The zone's boundary is listed only where a wave doubles the cell. The softest mode there has 34% of its kinetic energy on Ga, 27% on O, 23% on Ge and 16% on Al.", "The spectrum has no gap wider than 6 cm⁻¹."]}, "run_times": {"this_property": ["r²SCAN single point, 29 runs (13 atoms, 96 k-points): 14 to 19 s each on 4 vCPUs (AMD EPYC), summing to 8.6 min.", "r²SCAN single point, 174 runs: from 8 s (26 atoms, 48 k-points) to 31 s (78 atoms, 16 k-points) on 16 vCPUs (AMD EPYC), summing to 48 min.", "r²SCAN DFPT permittivity and Born charges with their ground state (13 atoms, 81 k-points, further k-points of its own for the field's response): 11 s on 16 vCPUs (AMD EPYC).", "phonopy, phonon spectrum and thermal properties from given force constants (13 atoms): 6 s on 4 vCPUs (AMD EPYC).", "phonopy, phonon density of states from given force constants (13 atoms): 4 s on 4 vCPUs (AMD EPYC).", "phonopy, phonon dispersion from given force constants (13 atoms): 2 s on 4 vCPUs (AMD EPYC).", "Together these used 14 vCPU-hours."]}}